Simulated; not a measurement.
{"formula": "K2TaF7", "space_group": "Pnma", "property": "electric field gradients and quadrupole couplings", "method": {"name": "r²SCAN", "program": "dft", "known_error": "In our tests on 74 crystals, 83 quadrupole couplings of various elements lay typically 10% from the measured ones, and within 25% four times in five, though small ones can be far off."}, "notes": ["The gradients are for atoms at rest. Vzz is the tensor's principal value of largest size. A coupling is the size of eQVzz/h, for the isotope's tabulated quadrupole moment Q (Stone, IAEA, INDC(NDS)-0833, 2021). A site's number counts its element's sites in the structure's order.", "Spin–orbit coupling is left out, which can move the gradients at and beside Ta. In our tests it moved some heavy elements' by next to nothing, and Bi's in Bi₂Se₃ by over half.", "The remaining notes are on the crystal's structure and ground state.", "A real form can lie above another if it is made at high pressure or temperature. DFT can also misrank two forms, as r²SCAN puts rutile above anatase, and hcp Co above bcc.", "The gap of a halide in r²SCAN is typically 25 to 35% too narrow, by our tests."], "caution": "Some of these results are doubtful; see the notes after them.", "values": {"sites": {"K1": {"Vzz_1e21_V_per_m2": -1.19, "asymmetry": 0.36, "Vzz_axis": "at 38° to its shortest bond (to F)", "isotope": "39K", "quadrupole_coupling_size_MHz": 1.74, "highest_NQR_line_MHz": 0.887}, "K2": {"Vzz_1e21_V_per_m2": 1.29, "asymmetry": 0.98, "isotope": "39K", "quadrupole_coupling_size_MHz": 1.88, "highest_NQR_line_MHz": 1.08}, "Ta": {"Vzz_1e21_V_per_m2": 18.4, "asymmetry": 0.3, "isotope": "181Ta", "quadrupole_coupling_size_MHz": 1412, "highest_NQR_line_MHz": 300}, "F1": {"Vzz_1e21_V_per_m2": 8.05, "asymmetry": 0.05}, "F2": {"Vzz_1e21_V_per_m2": 7.11, "asymmetry": 0.63}, "F3": {"Vzz_1e21_V_per_m2": 7.06, "asymmetry": 0.62}, "F4": {"Vzz_1e21_V_per_m2": 8.05, "asymmetry": 0.49}}}, "structure": {"cell": {"a": 9.538, "b": 5.79, "c": 11.602}, "sites": [["K", "4c", 0.0752, 0.25, 0.1519], ["K", "4c", 0.1286, 0.25, 0.5332], ["Ta", "4c", 0.2627, 0.25, 0.8535], ["F", "4c", 0.3334, 0.25, 0.0149], ["F", "8d", 0.0807, 0.5306, 0.3474], ["F", "8d", 0.1361, 0.0303, 0.9283], ["F", "8d", 0.2147, 0.0446, 0.7265]], "relaxed_in": "r²SCAN", "starting_structure": "a measured one from the Crystallography Open Database"}, "ground_state": {"method": "r²SCAN", "program": "dft", "energy_above_hull_meV_per_atom": 12, "magnetic_order": "none"}, "notes_on_the_results": {"notes": ["Where the asymmetry is near 1, Vzz's sign and axis say little.", "The remaining notes are on the crystal's structure and ground state.", "Its volume ends 7% smaller than in the measured structure from which it began, which is beyond the usual error.", "The crystal lies 12 meV per atom above another structure of this formula, a measured one (COD 1530889) in space group P2_1/c."]}, "run_times": {"this_property": ["r²SCAN single point with electric field gradients (40 atoms, 60 k-points): 14 s on 16 vCPUs (AMD EPYC)."]}}